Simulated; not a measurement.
{"material": "amorphous Si₅₅C₄₅ at 2.680 g/cm³", "nominal_atomic_percent": {"C": 45.0, "Si": 55.0}, "how_its_cells_were_made": "Learned potentials (NEPs) cooled 6 melts of about 100 atoms (starting temperature 3400 to 3800 K) at 8.2 to 520 K/ps, at the stated density. Of several coolings of each, the amorphous one of lowest energy was annealed by the learned potential PET-MAD. The amorphous ones were 1 from NEP89 and 5 from the NEP fitted to PBEsol. VASP, in r²SCAN+rVV10 without spin, then relaxed each glass's atoms at 0 K. Springs hindered gas molecules from forming while it was hot. The density is an input. So fast a quench leaves far more dangling bonds than a real film has, and the composition may really crystallise or unmix.", "cells": 6, "density": {"method": "It's an input.", "g_per_cm3": 2.68}, "pressure": {"method": "The static pressure at that density, in r²SCAN+rVV10 by our DFT code.", "known_error": "It was within 1.5 GPa of VASP's in 19 films. It depends on the quench, and isn't a prediction of a deposited film's stress.", "gpa": -9.0}, "thermal_conductivity": {"method": "Calculated by the harmonic theory of Allen and Feldman, in r²SCAN+rVV10 without spin, by our plane-wave PAW DFT code. That relaxed each cell's atoms again at its volume, to 0.003 eV/Å, and found its force constants by perturbation theory, at 500 eV and the k-point (¼, ¼, ¼). They were interpolated to 4×4×4 wavevectors, with the long-ranged forces of the Born charges. Those forces are left out in cells 1, 2, 3, 4 and 6, where the filled and empty levels at that k-point, which may be a defect's, lie within 0.5 eV, and the levels there are smeared by 0.05 eV. A mode's diffusivity sums its couplings to the others by the heat flux, and we gave that sum's delta function a Gaussian's standard deviation of 1.6 meV, which is four spacings of the lower half of the modes. The modes have Bose–Einstein statistics, and the structure is frozen at every temperature. Anharmonicity, the long free paths of sound waves, any electrons' heat and a film's interfaces are left out.", "known_error": "It failed its check, and can read far too low. For 17 films of silicon nitride, silicon and carbon at room temperature, it gave a median 0.7 of the measured value, and 0.4 to 1.0 for eight in ten. It told them apart no better than one constant does. Hydrogenated silicon came out at a third of the measured value, and a bulk diamond-like carbon at under a tenth. Three carbon films read 0.8 to 1.5 at room temperature, and 0.4 to 0.9 at 100 K.", "numerical_tests": "In tests on ten networks' cells, more k-points moved the value at 300 K by 1% or less, and the Born charges' forces by up to 3%. Twice the atoms raised silicon's by 11%. VASP's force constants, with our own sum, agreed within about 1% in one cell.", "cautions": ["Some of these results are doubtful; see the notes after them."], "at_300_k_w_per_m_k": 1.21, "its_standard_error_over_the_cells": 0.02, "by_cell_at_300_k_w_per_m_k": {"1": 1.18, "2": 1.16, "3": 1.27, "4": 1.22, "5": 1.24, "6": 1.19}, "thermal_diffusivity_at_300_k_mm2_per_s": 0.596, "by_temperature_w_per_m_k": {"100 K": 0.502, "150 K": 0.789, "200 K": 0.987, "250 K": 1.12, "300 K": 1.21, "400 K": 1.32, "500 K": 1.38, "600 K": 1.41}, "notes_on_the_results": {"cautions": ["In cells 3, 4 and 5, halving or doubling the Gaussian changes the value at 300 K by 10 to 12%.", "In every cell, halving or doubling the Gaussian changes the value at 100 K by 17 to 23%."]}}, "minimum_thermal_conductivity": {"method": "Cahill and Pohl's formula, for comparison, with the speeds of sound from Voigt's averages of VASP's r²SCAN+rVV10 elastic constants. For those a learned potential proposed how the ions follow a strain.", "known_error": "For 17 films, the value at 300 K was a median 0.75 of the measured one, and 0.55 to 1.5 for eight in ten. It told them apart no better than one constant does.", "longitudinal_and_transverse_speeds_km_per_s": [9.73, 6.2], "at_300_k_w_per_m_k": 1.5, "at_high_temperature_w_per_m_k": 2.2}, "thermodynamics": {"method": "Our harmonic sums over the same r²SCAN+rVV10 modes of our DFT code, at constant volume.", "known_error": "They weren't checked against measurements. They leave out anharmonicity, expansion, the glass transition and the configurational entropy.", "heat_capacity_j_per_g_k": {"100 K": 0.18, "150 K": 0.357, "200 K": 0.518, "250 K": 0.651, "300 K": 0.757, "400 K": 0.903, "500 K": 0.99, "600 K": 1.05}, "vibrational_entropy_at_300_k_j_per_k_and_mole_of_atoms": 11.8, "zero_point_energy_mev_per_atom": 93.0}, "vibrations": {"method": "Our sums over the same harmonic r²SCAN+rVV10 modes and Allen–Feldman diffusivities of our DFT code, with the cells pooled. A participation ratio is 1 where all atoms share a mode's energy equally.", "known_error": "They weren't checked against measurements. In four cells of various glasses, VASP's wavenumbers agreed within about 5 cm⁻¹ (root mean square). So small a cell describes the lowest band poorly, and overstates a localised mode's participation ratio.", "columns": ["per cent of the modes", "their mean diffusivity in mm²/s", "per cent of the conductivity at 300 K", "their mean participation ratio at Γ", "per cent of the infrared intensity at Γ, by the Born charges of cell 5"], "by_wavenumber_per_cm": {"0 to 100": [0.8, 3.598, 8.0, 0.05, 0.2], "100 to 200": [6.7, 1.328, 22.5, 0.34, 0.7], "200 to 300": [15.7, 0.748, 27.6, 0.43, 1.3], "300 to 400": [16.7, 0.667, 23.5, 0.42, 2.3], "400 to 500": [12.7, 0.478, 11.2, 0.41, 4.4], "500 to 600": [11.2, 0.182, 3.2, 0.28, 13.6], "600 to 700": [12.8, 0.121, 1.9, 0.19, 28.9], "700 to 800": [12.6, 0.125, 1.6, 0.18, 32.5], "800 to 900": [7.5, 0.093, 0.6, 0.12, 11.1], "900 to 1000": [2.8, 0.023, 0.0, 0.04, 4.5], "1000 to 1100": [0.3, 0.001, 0.0, 0.02, 0.5], "1100 to 1200": [0.2, 0.0, 0.0, 0.02, 0.0], "1300 to 1400": [0.1, 0.0, 0.0, 0.02, 0.0]}}, "run_times": ["r²SCAN+rVV10 relaxation, perturbation theory and Allen–Feldman sums in our DFT code, 5 runs (100 atoms): 453 to 517 s each on 16 vCPUs (AMD EPYC).", "r²SCAN+rVV10 relaxation, perturbation theory with a field and Allen–Feldman sums in our DFT code (100 atoms): 584 s on 16 vCPUs (AMD EPYC)."]}